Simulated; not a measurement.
{"formula": "KTaO3", "space_group": "Pm-3m", "property": "an insulator's quasiparticle gap, with spin–orbit coupling", "method": {"name": "G₀W₀ with spin–orbit coupling, starting from the crystal as relaxed in r²SCAN", "program": "dft", "run_in": "G₀W₀ with spin–orbit coupling", "as_run": ["G₀W₀ from r²SCAN, by the DFT code, on the structure that r²SCAN relaxed in the DFT code, with the screening's full dependence on frequency and without phonons. Each band edge is then moved as spin–orbit coupling moves it in r²SCAN."], "by_quantity": ["band gap, least direct gap: G₀W₀ from r²SCAN, plus r²SCAN's shift by spin–orbit coupling"], "in_general": "One step of many-body perturbation theory corrects the band edges, usually r²SCAN's. With elements beyond Ni, each then moves as spin–orbit coupling moves it in r²SCAN. Excitons and phonons are left out. On 23 heavy-atom crystals it missed measured gaps by 0.2 eV on average and 0.9 at worst, mostly too wide. Beyond those, CsF's was 0.8 too narrow. Copper's filled d levels make gaps about 1 eV too narrow, probably partly because our basis is incomplete. The DFT code calculates the quasiparticle levels, and r²SCAN's with and without the coupling. Our own scripts extrapolate the first in plane waves and k-points, interpolate them onto the crystal's denser bands, and add the coupling's effect.", "caveats": ["No parameter was fitted to measurement, but r²SCAN is G₀W₀'s usual start here because it came nearest to measured gaps in tests, which may have included this crystal."]}, "notes": ["G₀W₀ from r²SCAN, by the DFT code, on the structure that r²SCAN relaxed in the DFT code, with the screening's full dependence on frequency and without phonons. Each band edge is then moved as spin–orbit coupling moves it in r²SCAN."], "values": {"band_gap_by_G₀W₀_plus_r²SCAN's_shift_by_spin–orbit_coupling_in_eV": 3.75, "least_direct_gap_by_G₀W₀_plus_r²SCAN's_shift_by_spin–orbit_coupling_in_eV": 4.4, "excess_of_the_least_direct_gap_over_the_band_gap_by_G₀W₀_plus_r²SCAN's_shift_by_spin–orbit_coupling_in_eV": 0.65}, "structure": {"cell": {"a": 3.99}, "sites": [["K", "1a", 0, 0, 0], ["Ta", "1b", 0.5, 0.5, 0.5], ["O", "3c", 0, 0.5, 0.5]], "relaxed_in": "r²SCAN", "starting_structure": "a measured one from the Crystallography Open Database"}, "notes_on_the_results": {"notes": ["Band gap in G₀W₀, with spin–orbit coupling: 3.75 eV, indirect, from R to Γ. The least direct gap is 4.40 eV, at Γ. Without the coupling the band gap is 3.89 eV. The steps and the error that follow are of that gap.", "In r²SCAN, G₀W₀'s two edge states lie 2.62 eV apart. With bare exact exchange in place of r²SCAN's exchange and correlation they would lie 12.5 eV apart, so screening takes back 8.6 eV. The quasiparticles' weights Z are 0.75 at the top and 0.81 at the bottom.", "Convergence: 128 k-points, with the screening and the empty bands cut off at 100 eV, give an unconverged 3.47 eV. Extrapolating the mesh, from 32 and 128 points, changes that by +0.02 eV. Extrapolating the basis, by runs with harder PAW files and cutoffs of up to 400 eV on a coarser mesh, and by a remainder that is fitted to higher cutoffs in small cells, changes it by +0.40 eV. The numerical error is about ±0.07 eV, mostly from the basis."], "on_the_method": {"caveats": ["The numerical error is about ±0.07 eV, mostly from the basis."], "uncertainty_of_the_calculation": {"band gap": "0.07 eV"}}}, "run_times": {"this_calculation": ["G₀W₀@r²SCAN quasiparticle energies with their ground state, 6 runs (5 atoms): from 3 s (2×2×2 k-mesh, 164 bands, 100 eV screening cutoff) to 3.4 min (2×2×2 k-mesh, 1,181 bands, 400 eV screening cutoff) on 4 vCPUs (AMD EPYC), summing to 5.3 min.", "r²SCAN single point with band energies (5 atoms, 128 k-points, bands at 8 k-points): 1 s on 4 vCPUs (AMD EPYC).", "r²SCAN+SOC single point with band energies (5 atoms, 128 k-points, with a search for the band edges over many further k-points): 38 s on 4 vCPUs (Intel Xeon).", "Together these used 24 vCPU-minutes."]}}